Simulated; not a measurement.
{"formula": "In2CrF6", "space_group": "P-1", "property": "phonon spectrum", "method": {"name": "harmonic phonons by finite displacements in r²SCAN+U", "program": "The DFT code for the forces and phonopy 4.13 for the interpolation, with our own scripts for the force constants and sums", "known_error": "In our tests of r²SCAN on magnetic insulators, mostly with a U, the highest optical frequency at Γ, without any longitudinal shift, was typically 1% from the measured one and at worst 35% (17 crystals), and the entropy, which lacks the spins' part, up to 22% too low (4)."}, "notes": ["The force constants are from frozen waves at 8 distinct wavevectors, on a superlattice that is at least 10 Å across.", "The LO–TO splitting is from Born charges and ε∞ found by perturbation theory with PBEsol+U, on the crystal as relaxed in PBEsol+U, with a U of 2.8 eV on Cr, so the longitudinal modes and the highest frequency are less sure than the rest.", "The optical frequencies at Γ are without the shift of the longitudinal modes.", "The sums over the modes are given whether or not the crystal survives to each temperature, and leave out anharmonicity, thermal expansion and the spins' part.", "An instability between the calculated wavevectors could be missed, as could a weak one to a uniform strain.", "The Debye temperature is that of a Debye spectrum with the same mean frequency, and can lie far from the usual one, which rests on the sound waves.", "Wavevectors q are in the reciprocal axes of the conventional cell.", "The remaining notes are on the crystal's structure and ground state.", "In our tests on five chlorides and bromides, the gap in r²SCAN with a U was up to 1.5 eV too narrow. We have tested no fluoride, whose gap may be several eV too narrow.", "r²SCAN+U can choose the wrong magnetic order, or give one to a crystal that really has none."], "caution": "Some of these results are doubtful; see the notes after them.", "values": {"has_imaginary_modes": false, "highest_frequency_cm-1": 574, "optical_frequencies_at_gamma_cm-1": [83, 106, 119, 120, 139, 145, 155, 197, 220, 223, 223, 239, 240, 255, 265, 280, 292, 303, 353, 372, 386, 404, 492, 501], "highest_longitudinal_frequency_at_gamma_cm-1": 574, "frequencies_at_zone_boundary_cm-1": {"q = (0, 0, 1/2)": [42, 58, 61, 85, 94, 104, 138, 156, 161, 171, 172, 188, 211, 229, 248, 249, 254, 270, 271, 291, 324, 338, 394, 395, 448, 486, 553], "q = (1/2, 0, 1/2)": [46, 65, 86, 87, 97, 113, 138, 143, 161, 173, 179, 184, 206, 227, 238, 255, 264, 274, 285, 303, 320, 322, 392, 409, 462, 490, 506], "q = (0, 1/2, 1/2)": [48, 51, 80, 85, 91, 110, 130, 137, 161, 176, 177, 183, 227, 233, 236, 238, 256, 270, 292, 295, 323, 364, 378, 407, 422, 511, 516], "q = (1/2, 1/2, 1/2)": [49, 54, 84, 95, 112, 120, 125, 137, 148, 161, 184, 206, 215, 218, 242, 246, 257, 285, 286, 289, 322, 351, 381, 407, 444, 484, 516], "q = (1/2, 1/2, 0)": [49, 74, 77, 90, 103, 106, 109, 135, 160, 172, 178, 204, 220, 232, 245, 246, 257, 283, 298, 305, 323, 327, 388, 405, 416, 498, 516], "q = (1/2, 0, 0)": [50, 64, 77, 81, 103, 104, 124, 134, 138, 172, 175, 198, 228, 243, 245, 254, 271, 282, 283, 296, 330, 341, 380, 404, 407, 486, 545], "q = (0, 1/2, 0)": [54, 69, 70, 86, 96, 101, 130, 148, 158, 165, 168, 201, 214, 229, 234, 263, 268, 272, 292, 294, 330, 339, 379, 406, 439, 486, 518]}, "dispersion_cm-1": {"(ζ, 0, 0)": {"ζ = 0": [0, 0, 0, 83, 108, 119, 122, 139, 151, 166, 197, 221, 223, 230, 239, 252, 255, 280, 292, 303, 314, 353, 379, 396, 404, 492, 545], "ζ = 1/4*": [33, 44, 63, 79, 92, 112, 126, 138, 151, 162, 196, 197, 222, 234, 247, 252, 268, 281, 285, 301, 324, 345, 380, 399, 407, 490, 544], "ζ = 1/2": [50, 64, 77, 81, 103, 104, 124, 134, 138, 172, 175, 198, 228, 243, 245, 254, 271, 282, 283, 296, 330, 341, 380, 404, 407, 486, 545]}, "(0, ζ, 0)": {"ζ = 0": [0, 0, 0, 83, 119, 119, 132, 139, 145, 163, 197, 221, 223, 239, 240, 254, 255, 272, 280, 292, 331, 353, 379, 404, 418, 492, 519], "ζ = 1/4*": [35, 41, 55, 77, 102, 122, 133, 139, 153, 166, 182, 207, 221, 234, 236, 255, 263, 277, 284, 293, 331, 343, 381, 403, 429, 489, 520], "ζ = 1/2": [54, 69, 70, 86, 96, 101, 130, 148, 158, 165, 168, 201, 214, 229, 234, 263, 268, 272, 292, 294, 330, 339, 379, 406, 439, 486, 518]}, "(0, 0, ζ)": {"ζ = 0": [0, 0, 0, 83, 113, 119, 120, 139, 151, 161, 197, 222, 223, 236, 239, 253, 255, 274, 280, 292, 304, 353, 384, 404, 429, 492, 545], "ζ = 1/4*": [37, 39, 58, 87, 96, 113, 129, 141, 154, 164, 185, 203, 219, 227, 246, 254, 263, 270, 275, 288, 318, 342, 390, 400, 439, 489, 549], "ζ = 1/2": [42, 58, 61, 85, 94, 104, 138, 156, 161, 171, 172, 188, 211, 229, 248, 249, 254, 270, 271, 291, 324, 338, 394, 395, 448, 486, 553]}}, "density_of_states": {"bin_width_cm-1": 40, "percent_of_modes": [1, 9, 11, 11, 9, 11, 12, 10, 6, 4, 6, 1, 5, 2, 0]}, "mean_frequency_cm-1": 237, "mean_frequency_by_element_cm-1": {"In": 140, "Cr": 230, "F": 270}, "debye_temperature_of_the_mean_frequency_K": 455, "widest_gap_cm-1": 8, "branch_groups": [{"branches": 25, "range_cm-1": [0, 474], "kinetic_energy_percent": {"F": 65, "In": 24, "Cr": 11}}, {"branches": 2, "range_cm-1": [482, 574], "kinetic_energy_percent": {"F": 82, "Cr": 16}}], "zero_point_energy_meV_per_atom": 44.1, "vibrational_free_energy_meV_per_atom": {"50 K": 44, "100 K": 41, "200 K": 26, "298 K": 2, "600 K": -113, "1000 K": -324}, "vibrational_entropy_J_per_K_mol_atoms": {"50 K": 2.9, "100 K": 8.7, "200 K": 19.6, "298 K": 27.8, "600 K": 44.0, "1000 K": 56.5}, "isochoric_heat_capacity_J_per_K_mol_atoms": {"50 K": 5.2, "100 K": 11.9, "200 K": 19.2, "298 K": 21.9, "600 K": 24.1, "1000 K": 24.6}, "isochoric_specific_heat_at_298_K_J_per_g_K": 0.498, "mean_on_site_force_constant_N_per_m": {"In": 196, "Cr": 229, "F": 98}, "rms_displacement_along_one_axis_at_298_K_Å": null, "rms_displacement_along_one_axis_at_0_K_Å": null, "rms_displacement_by_axis_at_298_K_Å": null}, "structure": {"cell": {"a": 5.016, "b": 5.027, "c": 5.645, "alpha": 74.39, "beta": 66.84, "gamma": 85.98}, "sites": [["In", "2i", 0.3915, 0.4189, 0.3446], ["Cr", "1a", 0, 0, 0], ["F", "2i", 0.042, 0.7626, 0.338], ["F", "2i", 0.2482, 0.3769, 0.0551], ["F", "2i", 0.3924, 0.9431, 0.7628]], "relaxed_in": "r²SCAN+U (U = 1 eV on Cr)", "starting_structure": "a calculated one from the Alexandria database"}, "ground_state": {"method": "r²SCAN+U", "program": "dft", "energy_above_hull_meV_per_atom": 32, "magnetic_order": "antiferromagnetic"}, "notes_on_the_results": {"notes": ["No mode is imaginary at the wavevectors that were calculated. Between them the interpolation dips to 16i cm⁻¹ in a few modes, which is probably its own error. Calculated directly at q = (1/6, 1/6, 1/6), where it gave 16i, the lowest mode is 25 cm⁻¹.", "The zone's boundary is listed only where a wave doubles the cell. The softest mode there has 68% of its kinetic energy on In and 23% on F.", "The displacements are unsettled and may be far off, and the sums at 50 to 200 K are less sure than the rest, since they rest on the longest waves, which the interpolation makes too soft.", "The forces are those of its calculated antiferromagnetic order at 0 K.", "The dispersion's lines are in the reciprocal axes of the conventional cell, and run from Γ up to the wave that doubles the primitive cell. A point with * is interpolated, which is least sure for the lowest branches, and can make a real mode imaginary. At ζ = 0 the longitudinal modes have their shift for that direction. Here the interpolation may well make the lowest modes too soft."]}, "run_times": {"this_property": ["r²SCAN+U single point, 151 runs (spin-polarised): from 12 s (18 atoms, 108 k-points) to 2.4 min (108 atoms, 20 k-points) on 16 vCPUs (AMD EPYC), summing to 1.7 h.", "PBEsol+U single point, 4 runs (18 atoms, spin-polarised): from 9 s (24 k-points, light settings) to 15 s (40 k-points) on 4 vCPUs (AMD EPYC), summing to 48 s.", "PBEsol+U single point (18 atoms, 168 k-points, spin-polarised): 18 s on 16 vCPUs (AMD EPYC).", "PBEsol+U search for the lowest filling of the orbitals, 2 runs (18 atoms, 12 k-points, spin-polarised, light settings): 6 to 8 s each on 4 vCPUs (AMD EPYC).", "PBEsol+U relaxation (18 atoms, 40 k-points, spin-polarised, 7 steps): 16 s on 16 vCPUs (AMD EPYC).", "PBEsol+U single point with band energies, 2 runs (18 atoms, 168 k-points, spin-polarised): 18 s (bands at 29 k-points) and 29 s (bands at 155 k-points) on 16 vCPUs (AMD EPYC).", "PBEsol+U DFPT permittivity and Born charges with their ground state (18 atoms, 72 k-points, further k-points of its own for the field's response, spin-polarised): 56 s on 16 vCPUs (AMD EPYC).", "phonopy, phonon spectrum and thermal properties from given force constants (9 atoms): 5 s on 4 vCPUs (Intel Xeon).", "phonopy, phonon density of states from given force constants (9 atoms): 3 s on 4 vCPUs (Intel Xeon).", "phonopy, phonon dispersion from given force constants (9 atoms): 2 s on 4 vCPUs (Intel Xeon).", "Together these used 29 vCPU-hours."]}}